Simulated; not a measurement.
{"formula": "SrNi2Sb2", "space_group": "I4/mmm", "property": "Raman spectrum", "method": {"name": "harmonic modes at Γ, from force constants by perturbation theory in r²SCAN", "program": "The DFT code, with our own scripts for the modes and their symmetries", "known_error": "In our tests on 8 metals, half of 23 measured Raman lines were met within 2.1%, but three were 13 to 15% off; none of those crystals had an imaginary mode at Γ."}, "notes": ["Only a few kinds of bond are examined in naming a mode's motion, so it may also stretch others.", "The lines' areas aren't calculated.", "A negative frequency is an imaginary one.", "The k-points can move a metal's low modes far: in our tests a denser mesh raised one by half in one metal, and made a large imaginary one real in another.", "Wavevectors q are in the reciprocal axes of the conventional cell.", "The values leave out spin–orbit coupling."], "caution": "Some of these results are doubtful; see the notes after them.", "structure": {"cell": {"a": 4.433, "c": 10.82}, "sites": [["Sr", "2a", 0, 0, 0], ["Ni", "4d", 0, 0.5, 0.25], ["Sb", "4e", 0, 0, 0.359]], "relaxed_in": "r²SCAN", "starting_structure": "a calculated one from the Materials Project"}, "values": {"lines_allowed_by_symmetry": 4, "strongest_line_cm-1": null, "strongest_line_percent_of_area": null, "strongest_line_efficiency_1e-9_per_cm_per_sr": null, "total_efficiency_1e-9_per_cm_per_sr": null, "lines": [{"frequency_cm-1": -50, "symmetry": "Eg", "kinetic_energy_and_motion": "Ni 50%, Sb 50%"}, {"frequency_cm-1": 140, "symmetry": "B1g", "kinetic_energy_and_motion": "Ni 100%"}, {"frequency_cm-1": 155, "symmetry": "A1g", "kinetic_energy_and_motion": "Sb 100%"}, {"frequency_cm-1": 208, "symmetry": "Eg", "kinetic_energy_and_motion": "Sb 50%, Ni 50%; stretches Ni–Sb"}], "optical_modes_by_where_symmetry_allows_them": {"Raman": "A1g + B1g + 2Eg", "infrared": "2A2u + 2Eu"}}, "ground_state": {"method": "r²SCAN", "program": "dft", "energy_above_hull_meV_per_atom": 12, "magnetic_order": "none"}, "notes_on_the_results": {"notes": ["In r²SCAN the crystal has no gap, so any laser would be in resonance.", "An imaginary frequency means that in r²SCAN the crystal would distort along that vibration. Moving the atoms along the vibration at 50i cm⁻¹ would lower the space group to C2/m, or further, depending on how its components are combined.", "Its harmonic spectrum, by frozen waves, has a mode of 52i cm⁻¹ at q = (0, 0, 1/2), so the crystal may distort at 0 K, and all of this is for the undistorted structure.", "The remaining notes are on the crystal's structure and ground state.", "The crystal lies 12 meV per atom above another structure of this formula, one from our own calculations in space group C2/m."]}, "run_times": {"this_property": ["r²SCAN DFPT Γ-point phonons with their ground state (5 atoms, 864 k-points): 2.5 min on 16 vCPUs (AMD EPYC)."]}}